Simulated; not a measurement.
{"formula": "Pd8Ga2Se", "space_group": "C2/m", "property": "plasma frequency and Fermi velocity", "method": {"name": "r²SCAN", "program": "The DFT code and BoltzTraP2 26.3.1", "known_error": "In our tests on 28 metals, its plasma frequencies missed the measured ones by 13% in the median and were mostly too high, most of all in the magnets Fe and FeSn, at 1.7 and 2.6 times the measured."}, "notes": ["BoltzTraP2 interpolated the bands from 2684 irreducible k-points. The sums over the Fermi surface are at 300 K, without spin–orbit coupling. The plasma frequency is Drude's, unscreened. All electrons are taken to have one mean free path λ, which isn't calculated. Correlations that make electrons heavier are left out."], "structure": {"cell": {"a": 14.935, "b": 4.144, "c": 5.722, "beta": 107.63}, "sites": [["Pd", "4i", 0.0967, 0, 0.4518], ["Pd", "4i", 0.1628, 0, 0.959], ["Pd", "4i", 0.2954, 0, 0.7005], ["Pd", "4i", 0.4743, 0, 0.2357], ["Ga", "4i", 0.3164, 0, 0.2944], ["Se", "2a", 0, 0, 0]], "relaxed_in": "r²SCAN", "starting_structure": "a calculated one from the Alexandria database"}, "values": {"plasma_frequency_eV": 3.65, "rms_fermi_velocity_1e5_m_per_s": 4.49, "resistivity_times_mean_free_path_1e-16_ohm_m2": 17.8, "lowest_plasma_frequency_eV": 2.95, "highest_plasma_frequency_eV": 4.52, "resistivity_times_mean_free_path_along_best_axis_1e-16_ohm_m2": 12.6, "resistivity_times_mean_free_path_along_worst_axis_1e-16_ohm_m2": 25.1}, "ground_state": {"method": "r²SCAN", "program": "dft", "energy_above_hull_meV_per_atom": 24, "magnetic_order": "none"}, "notes_on_the_results": {"notes": ["The plasma frequency is 4.52 eV along b, 3.28 at 9° from the normal to the ab plane and 2.95 at 9° from a, with a root mean square of 3.65. On their own k-mesh, these sums have 0.39 states per eV and atom at the Fermi level.", "The resistivity times λ is 12.6 × 10⁻¹⁶ Ω m² along b, 20.2 at 19° from the normal to the ab plane and 25.1 at 19° from a, with a harmonic mean of 17.8.", "The remaining notes are on the crystal's structure and ground state.", "Another structure of this formula, one built by analogy with a form of Pd₈In₂Se, in space group P4/mmm, lies 5 meV per atom below the crystal."]}, "run_times": {"this_property": ["r²SCAN single point with band energies, 9 runs (11 atoms, 288 k-points): from 15 s (bands at 128 k-points) to 32 s (bands at 894 k-points) on 16 vCPUs (AMD EPYC), summing to 4.0 min.", "BoltzTraP2, band interpolation and Boltzmann transport, 4 runs (11 atoms, 6 bands): from 4 s (128 irreducible k-points) to 32 s (2,684 irreducible k-points) on 4 vCPUs (Intel Xeon), summing to 48 s.", "Together these used 67 vCPU-minutes."]}}